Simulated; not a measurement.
{"formula": "BiVO4", "space_group": "I4_1/amd", "property": "point defect", "of": {"defect": "Fe on V's site"}, "method": {"name": "HSE06 supercell at one k-point, with the atoms held where r²SCAN left them after a search in PBEsol, and corrected for its size", "program": "VASP 6.6.1, with our DFT code for the band gap and the permittivities, and pydefect 0.10.1 for the correction", "known_error": "Twelve levels of V to Ni in five semiconductors, none an oxide or halide, lay 0.2 eV too near the valence band on average and up to 0.75."}, "notes": ["Charges from +3 to −4 were calculated, in a supercell of 48 atoms whose images lie 9.7 Å apart. There, at one mean-value k-point, away from Γ, VASP relaxed 38 defect structures with PBEsol, and then, with r²SCAN, the best at each charge that the defect held. A relaxation stops, often at its first step in the second functional, once it is predicted to gain under 4 meV more in the first or 8 meV in the second, and that gain is counted. One that runs out of steps may have up to 50 meV left. The size correction (after Kumagai and Oba) uses a static permittivity of 49 to 52 by axis.", "The remaining notes are on the crystal's structure and ground state.", "With spin–orbit coupling a gap in r²SCAN is usually too narrow, so it needn't be nearer the real one than the gap without."], "caution": "Some of these results are doubtful; see the notes after them.", "structure": {"origin_choice": 2, "cell": {"a": 7.303, "c": 6.441}, "sites": [["Bi", "4a", 0, 0.75, 0.125], ["V", "4b", 0, 0.25, 0.375], ["O", "16h", 0, 0.0689, 0.2059]], "relaxed_in": "r²SCAN", "starting_structure": "a measured one from the Crystallography Open Database"}, "values": {"stable_charges": null, "transition_levels": null}, "ground_state": {"method": "r²SCAN", "program": "our DFT code", "energy_above_hull_meV_per_atom": 0, "magnetic_order": "none"}, "notes_on_the_results": {"notes": ["VASP then ran HSE06 on eight of the defect's structures and on the perfect cell, with the atoms held. Those are the states that were stable in r²SCAN or might become so, with any other spin that lay lowest in PBEsol but that neither of the two could hold, and the hybrid hasn't tested any other charge. The valence-band top is the perfect cell's highest level, moved by r²SCAN's step from its k-point to the true top, and the gap of 3.7 eV is HSE06's by our DFT code. These values leave out spin–orbit coupling, which narrows the ground state's gap by 0.20 eV.", "Its levels in HSE06 aren't settled, since not every run finished soundly.", "Counting from the valence-band top, the study from r²SCAN's energies, in the same gap, has (+2/+1) at 0.19 eV; (+1/−2) at 1.38 eV; (−2/−3) at 3.00 eV; (−3/−4) at 3.22 eV. Not all of that study's levels are settled.", "These further numbers aren't settled. A state at a charge of +2 isn't counted, since some of the charge is in a band. If it is counted, then by HSE06's own states, at +3, +2, +1, 0, −1, −2 and −3, (+2/+1) lies 0.33 eV above the valence-band top, (+1/−2) lies 0.84 eV above the valence-band top and (−2/−3) lies 1.32 eV below the conduction-band bottom. The energy of so spread a hole depends on the cell. At its one k-point, the perfect crystal's highest filled level lies 0.18 eV below the valence-band top, and the hole gains up to 0.19 eV by exchange with itself.", "Another form of this crystal is 1 meV per atom lower, so this one may be unstable to a distortion that this supercell can't hold.", "The remaining notes are on the crystal's structure and ground state.", "Without spin–orbit coupling, a wide gap in r²SCAN of an oxide of Bi is typically within about 10% of the measured edge of absorption."]}, "run_times": {"this_property": ["Our DFT code, r²SCAN single point (12 atoms, 4×4×4 k-mesh): 8 s on 4 vCPUs (AMD EPYC).", "Our DFT code, HSE06 single point with band energies (12 atoms, 4×4×4 k-mesh, bands at 3 k-points): 38 s on 16 vCPUs (AMD EPYC).", "Our DFT code, r²SCAN single point with band energies (12 atoms, 5×5×5 k-mesh, bands at 4 k-points): 7 s on 4 vCPUs (AMD EPYC).", "Our DFT code, r²SCAN DFPT Γ-point phonons, permittivity and Born charges with their ground state (12 atoms, 5×5×5 k-mesh, further k-points of its own for the field's response): 34 s on 16 vCPUs (AMD EPYC).", "pydefect, finite-size charge corrections, 46 runs: 2 to 3 s each on 4 vCPUs, summing to 1.9 min.", "Its runs, timed or not, include those on the perfect crystal, and the semilocal search for the defect's structures."]}}